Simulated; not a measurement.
{"material": "amorphous SiO₂/largely crystalline HfO₂ with an oxide layer of 50% B and 50% Ba, at 10.9×10¹⁴ cations/cm²", "family": "thinner and thicker dipole layers between amorphous silica and largely crystalline hafnia", "design": {"dopant": "B", "codopant": "Ba", "share": 50, "cations": 12}, "added_cations_1e14_per_cm2": {"B": 5.44, "Ba": 5.44}, "method": "Learned potentials made this structure. NEP89 quenched the two films, and PET-MAD relaxed them, and then, with every mass set to 25 u, melted the middle of the stack at 5000 K, held it at 3200 K for 4.5 ps, cooled it to 1400 K in 9 ps and then to 100 K, and relaxed it. r²SCAN at 500 eV (PAW, Γ point, dipole correction) then relaxed it for up to 12 steps, towards 0.12 eV/Å. Atoms tagged 0 stayed where the potentials put them, and those tagged 2 moved as one body. The undoped stacks' and crystalline oxides' values were calculated beforehand in the DFT code, with the same PAW files. A threshold shift is the vacuum step of a blank, which is the same stack with a layer of HfO₂, less this stack's. The blank's layer has as many cations as this one. What HSE06 adds to the blank is taken from a blank with eight. No cell was tested for whether bonds still join the silica to the hafnia.", "check_against_measurements": "At this dose the method failed its check. With La, Al and Y, mean shifts from the blank were 0.37 V off, where predicting no shift gives 0.29, though the three came out in the measured order. From the stack with no layer, which wasn't the check's zero, they were 0.20 V off. The measured values were interpolated or scaled from other doses, and the other elements and quantities are unchecked at this one. No measured shift was compared for B. No measured shift was compared for Ba.", "limits": "There is no silicon channel, gate metal or fixed charge, and the layer was put at the interface by hand. The potentials have no explicit long-range electrostatics. PET-MAD's energies favour large dipoles more than r²SCAN's do, so it probably exaggerates differences between layers. The slab's free faces can set its gap. The melt's height is fixed by an assumed volume for each oxide, which the added thickness mostly repeats.", "note": "This is one small glass. Its step scatters from glass to glass by 0.6 to 1.2 V, depending on the layer, so only the mean of many is a prediction. A state's shares are as the DFT code divides it among the atoms, and another division would give other shares.", "zero_of_the_shifts": "The blank only adds HfO₂ to HfO₂, which should shift nothing, yet its vacuum step lies 0.41 ± 0.05 V from that of the stack with no layer, for an unknown cause. So the zero of these shifts is unsure by about that much, and those from the blank were mostly more negative than the measured ones.", "threshold_shift_of_all_cells_V": {"mean": -1.171, "standard_error": 0.091, "cells": 126, "mean_from_the_stack_with_no_layer": -0.758}, "r2SCAN": {"vacuum_step_hafnia_less_silica_eV": -1.022, "slab_gap_eV": 4.33, "highest_filled_state_shares": {"O": 0.93, "Si": 0.0, "Hf": 0.03, "Ba": 0.03, "B": 0.02}, "lowest_empty_state_shares": {"O": 0.4, "Si": 0.0, "Hf": 0.6, "Ba": 0.0, "B": 0.0}, "threshold_shift_V": -0.634, "largest_force_left_eV_per_angstrom": 0.03, "dopants": {"B": {"effective_coordination_number": 2.76, "oxygen_bond_angstrom": 1.355, "share_of_its_oxygens_on_Si": 0.0, "share_of_its_oxygens_on_Hf": 0.53}, "Ba": {"effective_coordination_number": 5.35, "oxygen_bond_angstrom": 2.695, "share_of_its_oxygens_on_Si": 0.32, "share_of_its_oxygens_on_Hf": 0.44}}, "Si_O_Si_bridges": 46, "oxygens_on_one_Si": 4, "O_O_bonds": 0}, "structure_from_the_learned_potentials": {"cell_angstrom": [10.5, 10.5, 30.0], "elements": "O Si O O Si O O O O O O O Si Si O O Si Si O O Si O O O O O O Si Si O Si Si O Si Si Si O Si O O O Si Si O O O O O Si Si O O Si Si O O O O O O Si O O O O Si O O O O Si O O O O Hf O O Hf O O O O O O O Hf O O O O O O Hf O O O O Hf O O O Hf Hf O O Hf Hf O O O O O O O O Hf O Hf O Hf Hf O Hf O Hf O Hf O Hf Hf O Hf O O Hf O Hf Hf O O Hf O Hf O Ba O O O B O Ba O Ba B B O O O Ba Ba O O B O O B O B Ba O", "tags": "111010100010011100000100100111111011000101011111000100100001010010110010122222112211112221212122112212111122211111121222122221212111212122211211111111111111111111111111111", "positions_angstrom": [[2.902, 2.628, 9.855], [1.236, 7.463, 11.399], [10.23, 1.363, 10.949], [10.174, 3.996, 5.034], [6.058, 1.702, 11.53], [6.128, 1.006, 5.512], [5.648, 1.614, 9.966], [4.032, 7.667, 8.135], [0.287, 7.834, 7.35], [8.171, 8.088, 7.699], [3.652, 9.253, 13.054], [9.475, 1.37, 5.425], [5.433, 10.312, 6.406], [3.366, 4.031, 9.329], [9.737, 8.559, 9.686], [8.427, 9.992, 11.423], [9.619, 8.668, 8.1], [2.504, 10.096, 6.668], [2.319, 4.42, 5.412], [2.261, 8.677, 5.866], [0.765, 8.012, 5.805], [6.82, 7.002, 9.737], [1.303, 0.606, 6.295], [10.314, 9.224, 5.194], [8.338, 7.43, 11.782], [5.412, 8.695, 6.088], [7.575, 3.194, 5.336], [2.275, 5.111, 12.92], [4.75, 9.389, 11.915], [4.784, 4.568, 10.02], [6.823, 7.041, 11.343], [8.715, 1.018, 10.828], [10.28, 4.082, 9.607], [4.936, 7.294, 6.831], [5.116, 4.536, 11.585], [0.869, 4.849, 10.5], [6.409, 2.52, 7.638], [6.594, 1.3, 8.699], [6.242, 6.45, 7.278], [2.271, 5.172, 9.792], [8.523, 5.543, 8.258], [9.271, 8.656, 11.238], [10.264, 0.127, 6.079], [8.077, 1.081, 9.303], [1.277, 4.204, 11.976], [1.927, 6.723, 12.69], [6.333, 5.585, 11.941], [5.814, 8.136, 11.975], [9.132, 2.937, 5.742], [0.816, 5.0, 5.666], [6.099, 10.469, 7.889], [2.188, 8.025, 10.218], [6.217, 2.586, 6.013], [9.75, 4.507, 8.132], [3.861, 5.054, 12.495], [9.269, 3.171, 7.346], [0.504, 5.069, 7.264], [4.152, 6.164, 5.955], [0.719, 6.55, 5.102], [4.238, 9.429, 10.323], [3.755, 4.588, 6.185], [2.193, 4.793, 14.465], [2.544, 9.824, 8.26], [3.454, 4.271, 7.749], [0.231, 8.606, 12.009], [7.463, 6.754, 8.271], [5.377, 3.04, 12.147], [7.648, 1.892, 11.728], [3.888, 0.28, 6.265], [4.923, 3.544, 5.686], [3.291, 8.689, 9.203], [9.679, 10.195, 7.542], [0.793, 5.948, 19.321], [2.704, 2.478, 22.946], [10.479, 2.469, 23.141], [4.108, 7.719, 23.436], [2.737, 0.72, 24.897], [7.988, 0.721, 24.897], [10.317, 4.115, 19.522], [3.751, 2.522, 19.263], [10.472, 5.966, 23.145], [7.982, 4.22, 24.912], [1.112, 9.303, 19.06], [9.089, 4.26, 21.151], [3.548, 5.974, 19.135], [1.31, 7.76, 21.039], [9.355, 4.216, 23.436], [2.732, 4.218, 24.907], [0.298, 0.714, 24.956], [2.881, 5.814, 16.821], [2.696, 5.963, 22.949], [6.316, 2.466, 19.285], [7.946, 5.964, 22.951], [7.546, 5.99, 20.896], [7.955, 2.48, 22.951], [10.479, 9.464, 23.137], [9.083, 0.75, 21.34], [1.712, 1.166, 15.062], [1.446, 2.468, 24.529], [7.985, 7.717, 24.902], [4.522, 7.406, 17.518], [5.544, 7.724, 24.966], [5.116, 7.842, 19.567], [10.346, 0.752, 19.631], [1.046, 2.516, 19.227], [6.57, 4.176, 21.128], [4.108, 4.22, 23.436], [6.697, 2.472, 24.533], [5.225, 9.468, 23.144], [6.536, 0.694, 20.993], [1.302, 4.197, 21.051], [9.572, 7.546, 17.567], [9.083, 7.632, 21.285], [3.825, 4.279, 21.227], [5.294, 4.257, 17.532], [0.294, 7.717, 24.961], [5.175, 4.148, 19.608], [5.548, 0.72, 24.959], [9.36, 7.715, 23.433], [5.541, 4.22, 24.965], [7.647, 9.519, 20.847], [4.114, 0.722, 23.432], [2.733, 7.717, 24.904], [6.692, 5.969, 24.536], [5.23, 2.473, 23.143], [7.664, 2.406, 20.846], [5.222, 5.972, 23.15], [2.517, 9.468, 20.832], [2.703, 9.467, 22.948], [2.33, 5.947, 20.826], [10.269, 7.738, 19.657], [6.557, 7.796, 21.111], [1.445, 9.464, 24.528], [1.329, 0.665, 20.976], [7.955, 9.467, 22.949], [2.467, 2.47, 20.814], [0.291, 4.216, 24.962], [9.365, 0.716, 23.431], [6.695, 9.469, 24.53], [3.825, 0.745, 21.248], [8.722, 6.128, 19.176], [1.441, 5.964, 24.532], [3.843, 7.695, 21.226], [5.066, 0.729, 19.344], [6.341, 9.448, 19.159], [3.737, 9.795, 15.758], [5.475, 0.348, 12.208], [5.504, 3.546, 15.329], [9.694, 4.178, 17.454], [6.057, 3.74, 16.527], [0.252, 6.317, 10.802], [4.838, 5.891, 14.94], [9.697, 0.88, 15.038], [0.75, 6.663, 15.754], [8.435, 4.429, 17.029], [3.618, 6.399, 17.778], [1.506, 9.004, 16.684], [3.788, 9.505, 19.308], [5.034, 0.791, 17.35], [2.021, 1.088, 11.483], [7.958, 0.887, 17.021], [7.472, 3.492, 16.723], [9.004, 2.287, 19.295], [0.951, 9.708, 17.674], [6.079, 6.002, 19.468], [0.194, 0.348, 17.6], [8.749, 6.525, 17.833], [9.094, 9.543, 19.44], [0.444, 0.987, 15.104], [2.967, 3.035, 16.707], [8.069, 5.787, 16.873]]}, "structure_after_r2SCAN": {"cell_angstrom": [10.5, 10.5, 30.0], "elements": "O Si O O Si O O O O O O O Si Si O O Si Si O O Si O O O O O O Si Si O Si Si O Si Si Si O Si O O O Si Si O O O O O Si Si O O Si Si O O O O O O Si O O O O Si O O O O Si O O O O Hf O O Hf O O O O O O O Hf O O O O O O Hf O O O O Hf O O O Hf Hf O O Hf Hf O O O O O O O O Hf O Hf O Hf Hf O Hf O Hf O Hf O Hf Hf O Hf O O Hf O Hf Hf O O Hf O Hf O Ba O O O B O Ba O Ba B B O O O Ba Ba O O B O O B O B Ba O", "tags": "111010100010011100000100100111111011000101011111000100100001010010110010122222112211112221212122112212111122211111121222122221212111212122211211111111111111111111111111111", "positions_angstrom": [[2.903, 2.689, 9.868], [1.222, 7.506, 11.312], [10.211, 1.4, 10.914], [10.174, 3.996, 5.034], [6.035, 1.753, 11.508], [6.128, 1.006, 5.512], [5.635, 1.639, 9.949], [4.032, 7.667, 8.135], [0.287, 7.834, 7.35], [8.171, 8.088, 7.699], [3.725, 9.199, 13.022], [9.475, 1.37, 5.425], [5.433, 10.312, 6.406], [3.358, 4.09, 9.339], [9.717, 8.6, 9.692], [8.43, 10.022, 11.472], [9.619, 8.668, 8.1], [2.504, 10.096, 6.668], [2.319, 4.42, 5.412], [2.261, 8.677, 5.866], [0.765, 8.012, 5.805], [6.83, 7.022, 9.729], [1.303, 0.606, 6.295], [10.314, 9.224, 5.194], [8.35, 7.443, 11.795], [5.412, 8.695, 6.088], [7.575, 3.194, 5.336], [2.197, 5.204, 12.921], [4.775, 9.428, 11.855], [4.734, 4.643, 10.092], [6.844, 7.057, 11.323], [8.704, 1.042, 10.838], [10.27, 4.093, 9.606], [4.936, 7.294, 6.831], [5.055, 4.576, 11.667], [0.86, 4.89, 10.47], [6.409, 2.52, 7.638], [6.594, 1.3, 8.699], [6.242, 6.45, 7.278], [2.242, 5.233, 9.734], [8.523, 5.543, 8.258], [9.264, 8.688, 11.242], [10.264, 0.127, 6.079], [8.06, 1.061, 9.317], [1.266, 4.271, 11.935], [1.999, 6.817, 12.554], [6.275, 5.661, 11.952], [5.885, 8.213, 11.946], [9.132, 2.937, 5.742], [0.816, 5.0, 5.666], [6.099, 10.469, 7.889], [2.163, 8.082, 10.152], [6.217, 2.586, 6.013], [9.75, 4.507, 8.132], [3.8, 5.046, 12.591], [9.269, 3.171, 7.346], [0.504, 5.069, 7.264], [4.152, 6.164, 5.955], [0.719, 6.55, 5.102], [4.27, 9.433, 10.284], [3.755, 4.588, 6.185], [1.857, 5.067, 14.438], [2.544, 9.824, 8.26], [3.454, 4.271, 7.749], [0.23, 8.631, 11.996], [7.463, 6.754, 8.271], [5.348, 3.062, 12.152], [7.622, 1.913, 11.724], [3.888, 0.28, 6.265], [4.923, 3.544, 5.686], [3.3, 8.704, 9.177], [9.679, 10.195, 7.542], [1.002, 7.046, 18.662], [2.913, 3.578, 22.301], [10.687, 3.569, 22.496], [4.317, 8.819, 22.791], [2.945, 1.821, 24.252], [8.197, 1.821, 24.252], [10.534, 5.203, 18.874], [3.992, 3.596, 18.672], [10.681, 7.066, 22.5], [8.191, 5.32, 24.267], [1.308, 10.412, 18.444], [9.303, 5.355, 20.502], [3.751, 7.064, 18.492], [1.512, 8.852, 20.397], [9.564, 5.316, 22.791], [2.941, 5.318, 24.262], [0.506, 1.814, 24.311], [3.133, 6.904, 16.158], [2.905, 7.064, 22.304], [6.547, 3.559, 18.654], [8.155, 7.064, 22.306], [7.75, 7.082, 20.266], [8.164, 3.58, 22.306], [10.688, 10.564, 22.492], [9.31, 1.853, 20.689], [2.025, 1.895, 14.312], [1.655, 3.569, 23.884], [8.194, 8.817, 24.257], [4.782, 8.46, 16.899], [5.753, 8.824, 24.321], [5.335, 8.923, 18.958], [10.575, 1.854, 18.989], [1.277, 3.605, 18.586], [6.782, 5.264, 20.498], [4.317, 5.32, 22.791], [6.906, 3.572, 23.888], [5.434, 10.569, 22.499], [6.768, 1.787, 20.364], [1.507, 5.295, 20.403], [9.719, 8.654, 16.933], [9.292, 8.74, 20.641], [4.029, 5.386, 20.59], [5.528, 5.352, 16.91], [0.503, 8.817, 24.316], [5.395, 5.233, 18.98], [5.757, 1.82, 24.314], [9.569, 8.815, 22.788], [5.75, 5.32, 24.32], [7.874, 10.606, 20.202], [4.323, 1.822, 22.787], [2.942, 8.817, 24.258], [6.901, 7.069, 23.891], [5.438, 3.573, 22.498], [7.896, 3.51, 20.195], [5.43, 7.072, 22.505], [2.723, 10.558, 20.184], [2.912, 10.568, 22.303], [2.531, 7.043, 20.178], [10.472, 8.835, 19.011], [6.763, 8.889, 20.493], [1.654, 10.564, 23.883], [1.547, 1.76, 20.344], [8.164, 10.567, 22.304], [2.676, 3.567, 20.183], [0.5, 5.316, 24.317], [9.574, 1.816, 22.786], [6.904, 10.569, 23.885], [4.043, 1.818, 20.608], [8.91, 7.235, 18.551], [1.65, 7.064, 23.888], [4.047, 8.792, 20.588], [5.31, 1.812, 18.75], [6.557, 10.521, 18.541], [3.975, 10.605, 15.438], [5.444, 0.398, 12.198], [5.717, 4.508, 14.752], [9.886, 5.337, 16.835], [6.277, 4.779, 15.92], [0.226, 6.363, 10.745], [5.029, 6.95, 14.39], [9.998, 1.914, 14.358], [0.88, 7.5, 15.222], [8.616, 5.547, 16.417], [3.846, 7.468, 17.138], [1.636, 9.974, 16.101], [3.992, 10.586, 18.643], [5.258, 1.866, 16.765], [2.002, 1.166, 11.472], [8.236, 1.988, 16.294], [7.699, 4.576, 16.111], [9.233, 3.39, 18.639], [1.126, 10.759, 17.04], [6.285, 7.093, 18.852], [0.427, 1.436, 16.942], [8.899, 7.639, 17.21], [9.305, 10.648, 18.786], [0.748, 1.907, 14.426], [3.302, 3.83, 16.134], [8.208, 6.889, 16.265]]}, "run_times": ["melt and quench of 2 cells with the learned potential PET-MAD, 64 runs (171 atoms): 2,115 to 7,243 s each on 4 vCPUs (AMD EPYC, Intel Xeon).", "r²SCAN relaxation, 126 runs (171 atoms): 145 to 894 s each on 16 vCPUs (AMD EPYC, Intel Xeon).", "HSE06 single point, 4 runs (171 atoms): 556 to 896 s each on 16 vCPUs (AMD EPYC, Intel Xeon)."]}